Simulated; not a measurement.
{"formula": "SmBO3", "space_group": "P-1", "property": "point defect", "of": {"defect": "Eu on Sm's site", "site": ["Sm", "2i", 0.4377, 0.2178, 0.8133]}, "method": {"name": "r²SCAN supercell at one k-point, searched from several starting structures in PBEsol, corrected for its size, and set against HSE06's band edges", "program": "VASP 6.6.1, with our DFT code for the band edges and the permittivity, and pydefect 0.10.1 for the correction", "known_error": "Levels of a 4f shell weren't checked against measurement, but in r²SCAN Eu's lay 1.1 and 2.9 eV nearer the valence band, in two crystals, than an empirical model of spectra puts them; formation energies were 0.5 eV off for Schottky and Frenkel pairs, nearly all in halides, and a like calculation of neutral oxygen vacancies was 0.8 eV off."}, "notes": ["Aligned by the mean electrostatic potential, HSE06's valence-band top lies 0.81 eV below r²SCAN's, and its conduction-band bottom 0.34 eV above r²SCAN's, whose gap is 5.82 eV with the supercell's settings. The 4f electrons of Sm are held in the core, so any band edge, level or trapping that they would bring is left out. Unless it is said below, a deep level stays put while those edges move, so its depth changes by that edge's shift.", "Where Eu has a partly filled d or f shell, its levels are less sure, since r²SCAN misplaces such a shell. Spin–orbit coupling is left out, though it is strong in the f shell of Eu.", "The remaining notes are on the crystal's structure and ground state.", "A measured crystal that otherwise matches it is reported with a distortion to a lower symmetry, which the calculated one lacks.", "A real form can lie above another if it is made at high pressure or temperature. DFT can also misrank two forms, as r²SCAN puts rutile above anatase, and hcp Co above bcc.", "Sm is calculated as trivalent, with its 4f electrons held in the core, so their moment and levels are left out. Its PAW file is pslibrary's, regenerated with an added f projector that was set by agreement with VASP.", "Sm's empty 4f level may really lie below the conduction band, and narrow the gap.", "The gap in r²SCAN is usually too narrow, unless a real 4f level lies inside it."], "caution": "Some of these results are doubtful; see the notes after them.", "structure": {"cell": {"a": 6.234, "b": 6.487, "c": 6.492, "alpha": 93.09, "beta": 107.91, "gamma": 107.44}, "sites": [["Sm", "2i", 0.0589, 0.3455, 0.271], ["Sm", "2i", 0.4377, 0.2178, 0.8133], ["B", "2i", 0.0228, 0.7861, 0.2405], ["B", "2i", 0.4905, 0.2712, 0.2763], ["O", "2i", 0.0304, 0.0261, 0.7706], ["O", "2i", 0.0891, 0.3636, 0.6464], ["O", "2i", 0.1499, 0.717, 0.1281], ["O", "2i", 0.3752, 0.3845, 0.1279], ["O", "2i", 0.3781, 0.8343, 0.7971], ["O", "2i", 0.4541, 0.2661, 0.4708]], "relaxed_in": "r²SCAN", "starting_structure": "a measured one from the Crystallography Open Database"}, "values": {"host_band_gap_eV": 6.97, "stable_charges": [0, -1, -2], "transition_levels": [{"charges": "0/-1", "above_valence_band_eV": 3.95, "below_conduction_band_eV": 3.02}, {"charges": "-1/-2", "above_valence_band_eV": 6.61, "below_conduction_band_eV": 0.36}], "formation_energy_with_fermi_level_at_valence_band_top_eV": {"+1": 0.14, "0": 0.03, "-1": 3.98, "-2": 10.59}, "formation_energy_with_fermi_level_in_mid_gap_eV": 0.03, "growth_for_these_energies": {"favours_the_defect": "most", "chemical_potentials_from_elements_at_0_K_eV": {"Eu": -6.19, "Sm": -7.71}, "in_equilibrium_with": ["solid EuBO₃ (structure by analogy)"]}, "unpaired_electrons_outside_4f_shells": {"0": 6, "-1": 7, "-2": 8}, "capture_of_a_carrier": {"charge_before": -1, "captures": "hole", "zero_phonon_line_eV": 3.95, "relaxation_energy_eV": 0.87, "mean_phonon_energy_meV": 70, "huang_rhys_factor": 12.5, "classical_barrier_to_nonradiative_capture_eV": 2.7, "emission_peak_if_radiative_eV": 3.07, "emission_width_at_300_K_eV": 0.62}}, "ground_state": {"method": "r²SCAN", "program": "our DFT code", "energy_above_hull_meV_per_atom": 10, "magnetic_order_without_4f_moments": "none"}, "notes_on_the_results": {"notes": ["Charges from +2 to −2 were calculated, in a supercell of 100 atoms whose images lie 10.3 Å apart. There, at one mean-value k-point, away from Γ, VASP relaxed 19 defect structures with PBEsol, and then, with r²SCAN, the best at each charge that the defect held. A relaxation stops, often at its first step in the second functional, once it is predicted to gain under 4 meV more in the first or 8 meV in the second, and that gain is counted. One that runs out of steps may have up to 50 meV left. The size correction (after Kumagai and Oba) uses a static permittivity of 9.7 to 14.3 by axis. Of two sites it is on the one that is lowest at a charge of 0, by 0.04 eV in PBEsol. Its other charges were started only there, and on another site its levels may differ.", "No positive state was found to be stable in the gap (though the crossing (+1/0) lies only 0.11 eV inside the valence band).", "At a charge of 0, with six unpaired electrons and 98% of the atoms' spin on one Eu, it has 8 O at 2.28 to 2.61 Å and 1 B at 2.78 Å, where Sm had 8 O at 2.29 to 2.59 Å and 1 B at 2.78 Å. At a charge of −1, with seven unpaired electrons and 99% of the atoms' spin on one Eu, it has 8 O at 2.36 to 2.66 Å and 1 B at 2.81 Å, where Sm had 8 O at 2.29 to 2.59 Å and 1 B at 2.78 Å. At a charge of −2, with eight unpaired electrons and 91% of the atoms' spin on one Eu, it has 8 O at 2.37 to 2.70 Å and 1 B at 2.84 Å, where Sm had 8 O at 2.29 to 2.59 Å and 1 B at 2.78 Å.", "At a charge of −1 the defect can capture a hole from the valence-band top, which frees 3.95 eV. The atoms then move, by 2.2 amu^½ Å in mass-weighted distance, and give 0.87 eV to phonons, so the emission peaks at 3.07 eV. Of that relaxation, 0.38 eV is the correction for the cell's size, mostly for the ions' polarisation beyond it. The motion and its forces are only those within the cell. By the forces that set off that motion, the phonons' mean energy is 70 meV, and so the Huang–Rhys factor is 13. That makes the band 0.58 eV wide at half its height in the cold, and 0.62 eV at 300 K. The two states' parabolas cross 2.7 eV up, which is the classical barrier to capture without light. Any error in HSE06's gap passes into these energies. Stiff modes rule the phonons' mean energy, so the Huang–Rhys factor is a lower bound. This isn't the light of a transition within Eu's own d or f shells, which wasn't calculated. The hole is taken from its band's edge, though by this method it first traps itself in this crystal, by 1.06 eV, which would lower the zero-phonon line by as much. In our tests in GaN, this method's emission peaks were 0.15 to 0.9 eV too low.", "O₂ is taken as no richer than at 1000 K and 1 bar, and all else is at 0 K. With the Fermi level less than 2.99 eV below the conduction-band bottom its energy is below zero, so it would form until it had pushed the Fermi level back.", "At a charge of +1, where it isn't stable, the last carriers may be the band's own, which only so small a cell holds near the defect. By this method, the last electron at a charge of −2 is bound hardly more deeply, if at all, than one that traps itself in the perfect crystal, which gains 0.92 eV with its self-interaction avoided. So it may belong or pass to the host, and that charge may not be stable. Each charge's spin was set by Hund's rule. An electron that might trap itself beside it wasn't sought. Only the nearest neighbours are listed, so longer bonds may be left out. HSE06 often makes so wide a gap too narrow, by a few tenths of an eV or, in the widest, by over 2 eV, so levels may lie further from one edge or both than is given, and one just inside the true gap may be missed. The edges' error also passes into the formation energies of charged states, and of those with a shallow or localised carrier.", "The remaining notes are on the crystal's structure and ground state.", "The crystal's relaxation began in space group P1 with 20 atoms in the primitive cell, and ended within 0.03 Å of the higher symmetry of space group P-1.", "The crystal lies 10 meV per atom above another structure of this formula, one built by analogy with a form of GdBO₃, in space group C2/c."]}, "run_times": {"this_property": ["Our DFT code, r²SCAN single point (20 atoms, 48 k-points): 20 s on 4 vCPUs (Intel Xeon).", "Our DFT code, HSE06 single point with band energies (20 atoms, 3×3×3 k-mesh, bands at 4 k-points): 2.5 min on 16 vCPUs (Intel Xeon).", "Our DFT code, r²SCAN single point with band energies (20 atoms, 100 k-points, bands at 4 k-points): 6 s on 16 vCPUs (AMD EPYC).", "Our DFT code, r²SCAN DFPT Γ-point phonons, permittivity and Born charges with their ground state (20 atoms, 48 k-points): 15 min on 16 vCPUs (AMD EPYC).", "pydefect, finite-size charge corrections, 20 runs: 2 to 4 s each on 4 vCPUs, summing to 46 s.", "Its runs, timed or not, include those on the perfect crystal, and any on an element, but not those behind its hull of competing phases."]}}